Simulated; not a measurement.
{"formula": "CrV2Se4S2", "space_group": "P3m1", "property": "magnetic moments under pressure", "method": {"name": "r²SCAN+rVV10, from cells of slightly less and more volume with the shape and atoms relaxed, at 0 K", "program": "dft", "known_error": "In our tests of r²SCAN on three strongly magnetic metals, the net moment's fall with pressure was within 12% of the measured one in two of them, but three times too small in YFe₂, and in 29 crystals whose d ln m/d ln V was 1 or more, another meta-GGA found no magnetic order in half, and typically differed by a factor of two in the rest."}, "notes": ["Its molecules, chains or layers are only weakly bound to one another, so the modulus, and any slope per GPa, is rough.", "The remaining notes are on the crystal's structure and ground state.", "Without a U, r²SCAN+rVV10 can turn an insulating sulfide or selenide with moments into a metal, as r²SCAN did GaV₄S₈ in our tests, though most such metals had no gap in HSE06 either.", "r²SCAN+rVV10 can give a metal moments that are too large, or that the real one lacks, and can choose the wrong order."], "caution": "Some of these results are doubtful; see the notes after them.", "structure": {"cell": {"a": 3.299, "c": 19.284}, "sites": [["Cr", "1a", 0, 0, 0], ["V", "1a", 0, 0, 0.3472], ["V", "1b", "1/3", "2/3", 0.6808], ["Se", "1a", 0, 0, 0.5985], ["Se", "1a", 0, 0, 0.7633], ["Se", "1b", "1/3", "2/3", 0.2647], ["Se", "1b", "1/3", "2/3", 0.4296], ["S", "1b", "1/3", "2/3", 0.0736], ["S", "1b", "1/3", "2/3", 0.9262]], "relaxed_in": "r²SCAN+rVV10", "starting_structure": "a calculated one from the Alexandria database"}, "values": {"log_moment_slope_with_log_volume": 0.4, "hydrostatic_bulk_modulus_GPa": 31.6}, "ground_state": {"method": "r²SCAN+rVV10", "program": "dft", "energy_above_hull_meV_per_atom": 133, "magnetic_order": "ferrimagnetic", "kind_of_order_is_decided_in_this_method": false}, "notes_on_the_results": {"notes": ["With 2% less and more volume (steps of 0.02 in ln V), and the shape and atoms relaxed, in the same magnetic order, the pressure changes by +0.71 and −0.55 GPa, which is a bulk modulus of 31.6 GPa. Each 1% of volume changes a by 0.12% and c by 0.75%.", "The integral of the spin density's size, which is 0.68 μB per atom, changes by −0.82% when squeezed and by +0.77% when stretched, so d ln m/d ln V is 0.40. The net moment changes by +0.005 and −0.004 μB per formula unit.", "Its elastic constants didn't settle whether the structure is mechanically stable, and these results are for it with its symmetry kept.", "The remaining notes are on the crystal's structure and ground state.", "The magnetic order is undecided, since the lowest states are too close to rank with confidence.", "The Cr and V ions lie on a symmetry axis and, by a rough count from the net moment, may have their d level partly filled, and no run started from a Jahn–Teller distortion that alternates from ion to ion. So r²SCAN+rVV10 could have missed a gap that needs such a distortion, or an order of the orbitals or charges."]}, "run_times": {"this_property": ["r²SCAN+rVV10 relaxation in a fixed cell, 5 runs (9 atoms, 576 k-points, spin-polarised, 3 steps): 24 to 38 s each on 16 vCPUs (AMD EPYC), summing to 2.6 min."]}}